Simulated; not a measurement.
{"formula": "SrAg2SnS4", "space_group": "I222", "property": "Seebeck coefficient against doping and temperature", "of": {"carriers": "electrons"}, "method": {"name": "Boltzmann equation at a constant relaxation time, on r²SCAN's bands with spin–orbit coupling", "program": "The DFT code and BoltzTraP2 26.3.1", "known_error": "In our tests on 18 doped crystals with gaps under 1 eV in r²SCAN, it missed 76 measured coefficients by 24 μV/K in the median, and nine in ten by under 100."}, "notes": ["BoltzTraP2 interpolated the bands from 140 k-points that symmetry leaves distinct, and misses further points near the edges by about 1 meV.", "The undoped values hang on the gap, and the coefficient above all on the assumption that electrons and holes have the same relaxation time. At 300 and 600 K they hold only for a perfect crystal, since a real one's defects can outnumber so few carriers. At 300 K the coefficient can be tens of μV/K off, since the sums count no state over 18 kT from the Fermi level.", "Each mass is that of one parabolic band with as many electrons and the same conductivity or Seebeck coefficient. Those are of the electrons alone, and count the undoped crystal's own among them.", "The values without an axis are for grains of all orientations side by side.", "While one sign of carrier conducts, the coefficient depends on how the relaxation time changes with energy, and not on its length. The second set of values has scattering in proportion to the density of states, which in doped crystals missed measurements by more, nearly always falling short, and sometimes had the wrong sign.", "The highest power factor is sought among the dopings of 10¹⁷ to 10²¹ per cm³ that give the coefficient the carriers' own sign, and leave the Fermi level within 0.5 eV of the gap.", "Doping only moves the Fermi level in the static crystal's bands, which is crude at 10²¹ per cm³. Phonon drag and polarons are left out, and whether the crystal can be so doped or so heated isn't calculated.", "The remaining notes are on the crystal's structure and ground state.", "r²SCAN puts Cu's and Ag's filled d levels too high, so such a compound's gap is typically 0.6 to 1.1 eV too narrow, and can close."], "caution": "Some of these results are doubtful; see the notes after them.", "structure": {"cell": {"a": 6.9, "b": 7.125, "c": 7.824}, "sites": [["Ag", "4i", 0, 0, 0.3083], ["Sr", "2b", 0.5, 0, 0], ["Sn", "2d", 0, 0.5, 0], ["S", "8k", 0.202, 0.306, 0.8227]], "relaxed_in": "r²SCAN", "starting_structure": "a calculated one, made by putting other elements into a structure from the Materials Project or the Crystallography Open Database and relaxing it with the learned potential PET-OMat"}, "values": {"net_doping_per_cm3": [1e+18, 1e+19, 1e+20, 1e+21], "seebeck_coefficient_microvolt_per_K": {"300 K": [-347, -164, -47, null], "600 K": [-433, -246, -89, null], "900 K": [-231, -293, -128, null]}, "seebeck_coefficient_with_scattering_by_density_of_states_microvolt_per_K": {"300 K": [-295, -120, -21, null], "600 K": [-380, -194, -44, null], "900 K": [-275, -236, -69, null]}, "seebeck_coefficient_by_axis_microvolt_per_K": {"a": {"300 K": [-348, -165, -48, null], "600 K": [-436, -248, -91, null], "900 K": [-262, -296, -128, null]}, "b": {"300 K": [-346, -162, -43, null], "600 K": [-426, -242, -83, null], "900 K": [-144, -283, -120, null]}, "c": {"300 K": [-348, -164, -48, null], "600 K": [-436, -248, -93, null], "900 K": [-298, -300, -136, null]}}, "conductivity_over_relaxation_time_1e18_per_ohm_m_s": {"300 K": [0.088, 0.86, 7.4, null], "600 K": [0.083, 0.81, 7.0, null], "900 K": [0.15, 0.74, 6.2, null]}, "conductivity_over_relaxation_time_by_axis_1e18_per_ohm_m_s": {"a": {"300 K": [0.13, 1.2, 11, null], "600 K": [0.12, 1.2, 10, null], "900 K": [0.21, 1.1, 9.2, null]}, "b": {"300 K": [0.081, 0.79, 6.4, null], "600 K": [0.075, 0.72, 6.0, null], "900 K": [0.14, 0.65, 5.3, null]}, "c": {"300 K": [0.058, 0.57, 4.9, null], "600 K": [0.054, 0.53, 4.7, null], "900 K": [0.091, 0.49, 4.3, null]}}, "undoped_seebeck_coefficient_microvolt_per_K": {"300 K": -176, "600 K": -89, "900 K": -50}, "undoped_seebeck_coefficient_with_scattering_by_density_of_states_microvolt_per_K": {"300 K": -475, "600 K": -256, "900 K": -170}, "undoped_seebeck_coefficient_by_axis_microvolt_per_K": {"a": {"300 K": -258, "600 K": -144, "900 K": -96}, "b": {"300 K": 35, "600 K": 46, "900 K": 62}, "c": {"300 K": -387, "600 K": -216, "900 K": -151}}, "undoped_conductivity_over_relaxation_time_1e18_per_ohm_m_s": {"300 K": 1.6e-05, "600 K": 0.011, "900 K": 0.12}, "undoped_conductivity_over_relaxation_time_by_axis_1e18_per_ohm_m_s": {"a": {"300 K": 2.2e-05, "600 K": 0.015, "900 K": 0.17}, "b": {"300 K": 1.8e-05, "600 K": 0.012, "900 K": 0.13}, "c": {"300 K": 9.3e-06, "600 K": 0.0063, "900 K": 0.07}}, "undoped_carriers_of_each_sign_per_cm3": {"300 K": 110000000000000.0, "600 K": 7.8e+16, "900 K": 9.5e+17}, "fermi_level_above_the_conduction_band_bottom_eV": {"300 K": [-0.04, 0.04, 0.22, null], "600 K": [-0.13, 0.0, 0.2, null], "900 K": [-0.22, -0.07, 0.17, null]}, "conductivity_mass_in_electron_masses": {"300 K": [0.32, 0.33, 0.38, null], "600 K": [0.34, 0.35, 0.4, null], "900 K": [0.38, 0.39, 0.45, null]}, "seebeck_mass_in_electron_masses": {"300 K": [0.32, 0.32, 0.34, null], "600 K": [0.33, 0.33, 0.34, null], "900 K": [0.34, 0.34, 0.35, null]}, "highest_power_factor_over_relaxation_time_1e10_W_per_m_K2_s": {"300 K": 2.4, "600 K": 6.3, "900 K": 10}, "doping_at_that_power_factor_per_cm3": {"300 K": 2e+19, "600 K": 4e+19, "900 K": 7e+19}, "seebeck_coefficient_at_that_power_factor_microvolt_per_K": {"300 K": -135, "600 K": -141, "900 K": -150}, "gap_of_these_bands_eV": 0.57}, "ground_state": {"method": "r²SCAN", "program": "dft", "energy_above_hull_meV_per_atom": 0, "magnetic_order": "none"}, "notes_on_the_results": {"notes": ["The undoped crystal's own electrons and holes change the coefficient by 10 μV/K or more up to 10¹⁸ per cm³ at 900 K, and the second set's often at heavier doping and lower temperature too. Those values hang on the gap, and on giving electrons and holes the same relaxation time. r²SCAN usually makes a gap too narrow. HSE06 gives these bands a gap of 1.11 eV.", "The bands have a gap of 0.57 eV, against a gap of 0.57 eV without spin–orbit coupling.", "Within 0.3 eV of their bottom, the conduction bands have minima at Γ (one valley).", "A null Seebeck coefficient at one doping is where the Fermi level would lie over 0.5 eV beyond the gap, which wasn't calculated."]}, "run_times": {"this_property": ["r²SCAN+SOC single point with band energies, 3 runs (8 atoms, 108 k-points): from 22 s (bands at 38 k-points) to 27 s (bands at 82 k-points) on 16 vCPUs (AMD EPYC), summing to 71 s.", "BoltzTraP2, band interpolation and Boltzmann transport (8 atoms, 4 bands, 140 irreducible k-points): 4 s on 4 vCPUs (AMD EPYC).", "BoltzTraP2, band interpolation and search for valleys (8 atoms, 4 bands, 140 irreducible k-points): 2 s on 4 vCPUs (AMD EPYC).", "Together these used 19 vCPU-minutes."]}}